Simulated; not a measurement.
{"material": "PbHfO₃/SrZr₀.₅Hf₀.₅O₃ on SrZr₀.₅Hf₀.₅O₃(001)", "family": "junctions of perovskite oxides", "design": {"substrate": "SrZr0.5Hf0.5O3", "face": "001", "first": "PbHfO3", "second": "SrZr0.5Hf0.5O3"}, "junction": "PbHfO₃/SrZr₀.₅Hf₀.₅O₃ on SrZr₀.₅Hf₀.₅O₃(001)", "structure": "perovskite", "substrate": "SrZr₀.₅Hf₀.₅O₃", "face": "(001)", "method": {"program": "dft", "version": "0.2.0 for most permittivities and relaxations of superlattices", "settings": "PAW at 520 eV. Each layer is relaxed in r²SCAN as a strained bulk crystal. Its band edges are those of a dielectric-dependent hybrid, which is PBE0 with its share of exact exchange set once to the inverse of the layer's electronic permittivity in r²SCAN. r²SCAN adds the shifts from a finer k-mesh and from spin–orbit coupling. The potentials at the atoms of an r²SCAN superlattice line up the two layers, whose middles are held while the interfaces relax, and the barriers are the mean of its two interfaces'."}, "check_against_measurements": {"summary": "The barrier for holes was compared with five measured junctions (Schafranek et al., 2011; Treske et al., 2015; Baniecki et al., 2017; Kim et al., 2019; Hoffmann et al., 2026), which are too few for a verdict. Two of the five are photoemission values that their authors think 0.3 and 0.4 eV too small, and two more junctions were left out since laboratories disagree. Its mean error was 0.58 eV in a value, more than the measured values' mean size of 0.34 eV, and 0.43 eV in a change between two junctions, which beats predicting no change (0.73 eV) only through one of the five. Two barriers calculated as 1.1 eV were measured as 0.16 and 0.30 eV, and one calculated as −0.54 eV as 0.15 eV. HSE06, which hadn't been chosen beforehand, did better on the same five, with 0.37 eV in a value and 0.16 eV in a change. The barrier for electrons did worse than predicting no change, with a mean error of 1.2 eV on six junctions, whose values were derived from valence offsets and gaps, or from tunnelling fits that their authors call underestimates (Kim et al., 2017 and 2019; Cho et al., 2021). Alloys and the gaps are unchecked.", "properties": {"barrier for holes": {"bar": "missed, with too few cases, an error in a change of 0.43 eV, against a bar of 0.35 and 0.73 for predicting no change, and an error in a value of 0.58 eV, against a bar of 0.17", "least_change_taken_as_resolved": "0.75 eV"}}, "failed": {"barrier for electrons": "an error in a change of 0.83 eV, against a bar of 0.13 and 0.27 for predicting no change"}}, "warnings": "An alloy is one small ordered cell, the interfaces are undoped, and the atoms don't vibrate. Whether a layer could be grown, or would relax its strain, separate or take another structure, is untested. Each bulk layer keeps a centre of inversion, so a ferroelectric is calculated unpolarised. The superlattice's free planes can polarise. In five junctions with a titanate, barring their moves in the plane changed the r²SCAN line-up by up to 0.05 eV. Relaxed in the DFT code's r²SCAN, eleven alloys' lattice constants lay from 0.1% below to 0.8% above the interpolated ones, so an alloy's strains can be out by that much. Two B cations in equal amounts are in rock-salt order, whose gap may be far from a random alloy's. The layers share an AO plane at one interface and a BO₂ plane at the other, and the barriers are the mean of the two. Those planes leave no charge even where the cations' valences differ, so any electron gas is left out.", "definitions": "The barrier for electrons is the second layer's conduction edge less the first's, and that for holes is the first's valence edge less the second's. Of the four methods, the last is the result, and the only one that the check against measurements speaks of. The substrate only sets the lattice in the plane. Strain is positive under tension, against a lattice that in an alloy is interpolated linearly between calculated ones.", "barriers_from_the_first_layer_into_the_second_eV": {"r²SCAN": {"electrons": 0.59, "holes": 0.691}, "HSE06": {"electrons": 0.762, "holes": 0.98}, "dielectric-dependent hybrid": {"electrons": 0.959, "holes": 1.304}, "that hybrid with spin–orbit coupling": {"electrons": 1.309, "holes": 1.277}}, "calculated_alignment": "straddling (type I)", "layers": [{"material": "PbHfO₃", "is_an_ordered_model_of_an_alloy": false, "strains_along_the_cell_vectors_in_the_plane_percent": [-0.31, -0.31], "principal_strains_in_the_plane_percent": [-0.31, -0.31], "strain_along_the_growth_percent": 0.19, "mean_bonds_A": {"Hf–O": 2.087}, "mean_B_O_B_angles_degrees": {"in the plane": 158.9, "across the plane": 159.6}, "electronic_permittivity_r2scan": 5.77, "share_of_exact_exchange": 0.173, "orbitals_of_the_edges_r2scan": {"valence": {"O 2p": 0.763, "Pb 6s": 0.228}, "conduction": {"O 2s": 0.153, "O 2p": 0.068, "Hf 5s": 0.009, "Hf 6s": 0.008, "Hf 5d": 0.086, "Pb 6p": 0.675}}, "gap_eV": {"r²SCAN": 3.226, "HSE06": 3.8, "dielectric-dependent hybrid": 3.947, "that hybrid with spin–orbit coupling": 3.581}, "structure_before_relaxing_A": {"symbols": ["O", "O", "O", "O", "O", "O", "O", "O", "O", "O", "O", "O", "Hf", "Hf", "Hf", "Hf", "Pb", "Pb", "Pb", "Pb"], "cell": [[5.796, 0.0, 0.0], [0.0, 5.796, 0.0], [0.0, 0.0, 8.237311]], "positions": [[1.3041, 1.5939, -0.205939], [4.2021, 1.3041, 0.205939], [1.5939, 4.4919, -0.205939], [4.4919, 4.2021, 0.205939], [0.289792, 0.0, 2.059328], [2.608208, 2.898, 2.059328], [1.3041, 1.5939, 4.324594], [4.2021, 1.3041, 3.912717], [1.5939, 4.4919, 4.324594], [4.4919, 4.2021, 3.912717], [-0.289792, 0.0, 6.177983], [3.187792, 2.898, 6.177983], [0.0, 0.0, 0.0], [2.898, 2.898, 0.0], [0.0, 0.0, 4.118655], [2.898, 2.898, 4.118655], [2.898, 0.0, 2.059328], [0.0, 2.898, 2.059328], [2.898, 0.0, 6.177983], [0.0, 2.898, 6.177983]]}, "structure_after_relaxing_A": {"symbols": ["O", "O", "O", "O", "O", "O", "O", "O", "O", "O", "O", "O", "Hf", "Hf", "Hf", "Hf", "Pb", "Pb", "Pb", "Pb"], "cell": [[5.796, 0.0, 0.0], [0.0, 5.796, 0.0], [0.0, 0.0, 8.237537]], "positions": [[1.262358, 1.634279, 7.961385], [4.160358, 1.263721, 0.276152], [1.635642, 4.532279, 7.961385], [4.533642, 4.161721, 0.276152], [0.368362, 0.037661, 2.059384], [2.529638, 2.935661, 2.059384], [1.262358, 1.634279, 4.394921], [4.160358, 1.263721, 3.842617], [1.635642, 4.532279, 4.394921], [4.533642, 4.161721, 3.842617], [5.427638, -0.037661, 6.178153], [3.266362, 2.860339, 6.178153], [0.0, -0.0, 0.0], [2.898, 2.898, 0.0], [0.0, 0.0, 4.118769], [2.898, 2.898, 4.118769], [2.926504, -0.067558, 2.059384], [-0.028504, 2.830442, 2.059384], [2.869496, 0.067558, 6.178153], [0.028504, 2.965558, 6.178153]]}}, {"material": "SrZr₀.₅Hf₀.₅O₃", "is_an_ordered_model_of_an_alloy": true, "strains_along_the_cell_vectors_in_the_plane_percent": [0.0, 0.0], "principal_strains_in_the_plane_percent": [0.0, 0.0], "strain_along_the_growth_percent": -0.1, "mean_bonds_A": {"Zr–O": 2.099, "Hf–O": 2.083}, "mean_B_O_B_angles_degrees": {"in the plane": 157.1, "across the plane": 156.4}, "electronic_permittivity_r2scan": 4.16, "share_of_exact_exchange": 0.24, "orbitals_of_the_edges_r2scan": {"valence": {"O 2p": 0.979, "Sr 5s": 0.009}, "conduction": {"O 2p": 0.025, "Zr 4d": 0.577, "Hf 5d": 0.398}}, "gap_eV": {"r²SCAN": 4.507, "HSE06": 5.542, "dielectric-dependent hybrid": 6.21, "that hybrid with spin–orbit coupling": 6.167}, "structure_before_relaxing_A": {"symbols": ["O", "O", "O", "O", "O", "O", "O", "O", "O", "O", "O", "O", "Zr", "Hf", "Hf", "Zr", "Sr", "Sr", "Sr", "Sr"], "cell": [[5.796, 0.0, 0.0], [0.0, 5.796, 0.0], [0.0, 0.0, 8.197]], "positions": [[1.3041, 1.5939, -0.20492], [4.2021, 1.3041, 0.20492], [1.5939, 4.4919, -0.20492], [4.4919, 4.2021, 0.20492], [0.289808, 0.0, 2.04925], [2.608192, 2.898, 2.04925], [1.3041, 1.5939, 4.30342], [4.2021, 1.3041, 3.89358], [1.5939, 4.4919, 4.30342], [4.4919, 4.2021, 3.89358], [-0.289808, 0.0, 6.14775], [3.187808, 2.898, 6.14775], [0.0, 0.0, 0.0], [2.898, 2.898, 0.0], [0.0, 0.0, 4.0985], [2.898, 2.898, 4.0985], [2.898, 0.0, 2.04925], [0.0, 2.898, 2.04925], [2.898, 0.0, 6.14775], [0.0, 2.898, 6.14775]]}, "structure_after_relaxing_A": {"symbols": ["O", "O", "O", "O", "O", "O", "O", "O", "O", "O", "O", "O", "Zr", "Hf", "Hf", "Zr", "Sr", "Sr", "Sr", "Sr"], "cell": [[5.796, 0.0, 0.0], [0.0, 5.796, 0.0], [-0.002246, 0.0, 8.189065]], "positions": [[1.258026, 1.649595, 7.879129], [4.145731, 1.257909, 0.310324], [1.648023, 4.538091, 7.878741], [4.535728, 4.146405, 0.309935], [0.416595, 0.094715, 2.05518], [2.480282, 2.992715, 2.039353], [1.246607, 1.640091, 4.404856], [4.157149, 1.248405, 3.784597], [1.636605, 4.547595, 4.404468], [4.547146, 4.155909, 3.784209], [5.377159, -0.094715, 6.133885], [3.313472, 2.803285, 6.149712], [-0.0, -0.0, -0.0], [2.898, 2.898, -0.0], [-0.001123, -0.0, 4.094532], [2.896877, 2.898, 4.094532], [2.930439, -0.157809, 2.046611], [-0.033562, 2.740191, 2.047921], [2.863315, 0.157809, 6.142454], [0.031316, 3.055809, 6.141144]]}}], "superlattice": {"thicknesses_A": {"PbHfO₃": 22.7, "SrZr₀.₅Hf₀.₅O₃": 26.6}, "atoms_held": [1, 3, 6, 8, 11, 14, 17, 20, 23, 26, 29, 31, 34, 36, 39, 42, 45, 48, 51, 53, 56, 59, 63, 66, 70, 73, 76, 79, 82, 85, 89, 92, 95, 98, 102, 105, 108, 111, 115, 118], "structure_before_relaxing_A": {"symbols": ["O", "O", "O", "O", "O", "O", "O", "O", "O", "O", "O", "O", "O", "O", "O", "O", "O", "O", "O", "O", "O", "O", "O", "O", "O", "O", "O", "O", "O", "O", "O", "O", "O", "Hf", "Hf", "Hf", "Hf", "Hf", "Hf", "Hf", "Hf", "Hf", "Hf", "Hf", "Pb", "Pb", "Pb", "Pb", "Pb", "Pb", "Pb", "Pb", "Pb", "Pb", "Pb", "O", "O", "O", "O", "O", "O", "O", "O", "O", "O", "O", "O", "O", "O", "O", "O", "O", "O", "O", "O", "O", "O", "O", "O", "O", "O", "O", "O", "O", "O", "O", "O", "O", "O", "O", "O", "O", "O", "O", "Zr", "Zr", "Zr", "Hf", "Hf", "Hf", "Hf", "Hf", "Hf", "Hf", "Zr", "Zr", "Zr", "Sr", "Sr", "Sr", "Sr", "Sr", "Sr", "Sr", "Sr", "Sr", "Sr", "Sr", "Sr", "Sr"], "cell": [[5.796, 0.0, 0.0], [0.0, 5.796, 0.0], [-0.0073, 0.0, 49.267688]], "positions": [[1.255059, 1.634279, 48.991536], [1.262358, 1.634279, 7.961385], [1.262358, 1.634279, 16.198922], [4.160358, 1.263721, 8.513689], [4.160358, 1.263721, 16.751226], [1.628343, 4.532279, 48.991536], [1.635642, 4.532279, 7.961385], [1.635642, 4.532279, 16.198922], [4.533642, 4.161721, 8.513689], [4.533642, 4.161721, 16.751226], [0.368362, 0.037661, 2.059384], [0.368362, 0.037661, 10.296921], [0.368362, 0.037661, 18.534458], [2.529638, 2.935661, 2.059384], [2.529638, 2.935661, 10.296921], [2.529638, 2.935661, 18.534458], [1.262358, 1.634279, 4.394921], [1.262358, 1.634279, 12.632458], [1.262358, 1.634279, 20.869995], [4.160358, 1.263721, 3.842617], [4.160358, 1.263721, 12.080154], [4.160358, 1.263721, 20.317691], [1.635642, 4.532279, 4.394921], [1.635642, 4.532279, 12.632458], [1.635642, 4.532279, 20.869995], [4.533642, 4.161721, 3.842617], [4.533642, 4.161721, 12.080154], [4.533642, 4.161721, 20.317691], [5.427638, 5.758339, 6.178153], [5.427638, 5.758339, 14.41569], [3.266362, 2.860339, 6.178153], [3.266362, 2.860339, 14.41569], [3.266362, 2.860339, 22.653227], [-0.0, -0.0, -0.0], [-0.0, -0.0, 8.237537], [-0.0, -0.0, 16.475074], [2.898, 2.898, 8.237537], [2.898, 2.898, 16.475074], [-0.0, -0.0, 4.118769], [-0.0, -0.0, 12.356306], [-0.0, -0.0, 20.593843], [2.898, 2.898, 4.118769], [2.898, 2.898, 12.356306], [2.898, 2.898, 20.593843], [2.926504, 5.728442, 2.059384], [2.926504, 5.728442, 10.296921], [2.926504, 5.728442, 18.534458], [5.767496, 2.830442, 2.059384], [5.767496, 2.830442, 10.296921], [5.767496, 2.830442, 18.534458], [2.869496, 0.067558, 6.178153], [2.869496, 0.067558, 14.41569], [0.028504, 2.965558, 6.178153], [0.028504, 2.965558, 14.41569], [0.028504, 2.965558, 22.653227], [1.259711, 1.649595, 24.390557], [1.257465, 1.649595, 32.579622], [1.255219, 1.649595, 40.768687], [4.14517, 1.257909, 25.010817], [4.142924, 1.257909, 33.199882], [4.140678, 1.257909, 41.388947], [4.145731, 1.257909, 0.310324], [1.649708, 4.538091, 24.390169], [1.647462, 4.538091, 32.579234], [1.645216, 4.538091, 40.768299], [4.535167, 4.146405, 25.010428], [4.532921, 4.146405, 33.199493], [4.530675, 4.146405, 41.388558], [4.535728, 4.146405, 0.309935], [0.416034, 0.094715, 26.755673], [0.413788, 0.094715, 34.944738], [0.411542, 0.094715, 43.133803], [2.479721, 2.992715, 26.739846], [2.477475, 2.992715, 34.928911], [2.475229, 2.992715, 43.117976], [1.246046, 1.640091, 29.105349], [1.2438, 1.640091, 37.294414], [1.241554, 1.640091, 45.483479], [4.156588, 1.248405, 28.48509], [4.154342, 1.248405, 36.674155], [4.152096, 1.248405, 44.86322], [1.636044, 4.547595, 29.104961], [1.633798, 4.547595, 37.294026], [1.631552, 4.547595, 45.483091], [4.546585, 4.155909, 28.484702], [4.544339, 4.155909, 36.673767], [4.542093, 4.155909, 44.862832], [5.378844, 5.701285, 22.645313], [5.376598, 5.701285, 30.834378], [5.374352, 5.701285, 39.023443], [5.372106, 5.701285, 47.212508], [3.312911, 2.803285, 30.850205], [3.310665, 2.803285, 39.03927], [3.308419, 2.803285, 47.228335], [-0.000561, 0.0, 24.700493], [-0.002807, 0.0, 32.889558], [-0.005053, 0.0, 41.078623], [2.897439, 2.898, 24.700493], [2.895193, 2.898, 32.889558], [2.892947, 2.898, 41.078623], [2.898, 2.898, 0.0], [-0.001684, 0.0, 28.795025], [-0.00393, 0.0, 36.98409], [-0.006176, 0.0, 45.173155], [2.896316, 2.898, 28.795025], [2.89407, 2.898, 36.98409], [2.891824, 2.898, 45.173155], [2.929878, 5.638191, 26.747104], [2.927632, 5.638191, 34.936169], [2.925386, 5.638191, 43.125234], [5.761877, 2.740191, 26.748414], [5.759631, 2.740191, 34.937479], [5.757385, 2.740191, 43.126544], [2.865, 0.157809, 22.653882], [2.862754, 0.157809, 30.842947], [2.860508, 0.157809, 39.032012], [2.858262, 0.157809, 47.221077], [0.030755, 3.055809, 30.841637], [0.028509, 3.055809, 39.030702], [0.026263, 3.055809, 47.219767]]}, "structure_after_relaxing_A": {"symbols": ["O", "O", "O", "O", "O", "O", "O", "O", "O", "O", "O", "O", "O", "O", "O", "O", "O", "O", "O", "O", "O", "O", "O", "O", "O", "O", "O", "O", "O", "O", "O", "O", "O", "Hf", "Hf", "Hf", "Hf", "Hf", "Hf", "Hf", "Hf", "Hf", "Hf", "Hf", "Pb", "Pb", "Pb", "Pb", "Pb", "Pb", "Pb", "Pb", "Pb", "Pb", "Pb", "O", "O", "O", "O", "O", "O", "O", "O", "O", "O", "O", "O", "O", "O", "O", "O", "O", "O", "O", "O", "O", "O", "O", "O", "O", "O", "O", "O", "O", "O", "O", "O", "O", "O", "O", "O", "O", "O", "O", "Zr", "Zr", "Zr", "Hf", "Hf", "Hf", "Hf", "Hf", "Hf", "Hf", "Zr", "Zr", "Zr", "Sr", "Sr", "Sr", "Sr", "Sr", "Sr", "Sr", "Sr", "Sr", "Sr", "Sr", "Sr", "Sr"], "cell": [[5.796, 0.0, 0.0], [0.0, 5.796, 0.0], [-0.0073, 0.0, 49.267688]], "positions": [[1.298997, 1.582422, 48.922772], [1.262358, 1.634279, 7.961385], [1.258026, 1.6396, 16.192777], [4.160358, 1.263721, 8.513689], [4.162235, 1.263947, 16.740282], [1.583365, 4.479783, 48.921596], [1.635642, 4.532279, 7.961385], [1.633089, 4.528949, 16.210356], [4.533642, 4.161721, 8.513689], [4.541587, 4.15677, 16.746385], [0.273821, -0.142352, 2.049805], [0.368362, 0.037661, 10.296921], [0.348912, 0.123762, 18.534921], [2.623823, 2.755648, 2.051841], [2.529638, 2.935661, 10.296921], [2.528388, 2.813335, 18.533799], [1.323865, 1.565096, 4.398283], [1.262358, 1.634279, 12.632458], [1.303038, 1.602967, 20.899994], [4.160174, 1.249042, 3.887562], [4.160358, 1.263721, 12.080154], [4.167374, 1.265562, 20.332935], [1.574115, 4.463201, 4.398102], [1.635642, 4.532279, 12.632458], [1.649634, 4.539821, 20.871301], [4.53377, 4.146626, 3.887273], [4.533642, 4.161721, 12.080154], [4.522876, 4.180456, 20.338021], [5.423604, 5.708644, 6.179926], [5.427638, 5.758339, 14.41569], [3.270614, 2.811778, 6.180393], [3.266362, 2.860339, 14.41569], [3.255177, 2.791923, 22.64615], [0.010775, 0.040742, -0.032696], [0.0, 0.0, 8.237537], [0.00374, -0.010013, 16.471798], [2.898, 2.898, 8.237537], [2.903609, 2.915664, 16.474822], [0.004848, 0.039042, 4.128122], [0.0, 0.0, 12.356306], [0.014951, -0.036477, 20.596565], [2.8931, 2.937229, 4.129135], [2.898, 2.898, 12.356306], [2.906035, 2.930409, 20.595206], [2.958539, 6.031133, 2.049808], [2.926504, 5.728442, 10.296921], [2.952991, 5.866728, 18.554202], [5.734775, 3.133178, 2.049013], [5.767496, 2.830442, 10.296921], [5.79342, 2.755385, 18.522838], [2.874464, 0.150669, 6.173221], [2.869496, 0.067558, 14.41569], [0.023028, 3.049399, 6.17367], [0.028504, 2.965558, 14.41569], [0.04342, 2.76958, 22.646321], [1.26945, 1.662813, 24.437863], [1.257465, 1.649595, 32.579622], [1.255012, 1.650364, 40.767428], [4.169028, 1.282094, 25.015651], [4.142924, 1.257909, 33.199882], [4.13994, 1.258281, 41.387269], [4.131212, 1.217748, 0.190233], [1.711058, 4.595248, 24.443814], [1.647462, 4.538091, 32.579234], [1.645204, 4.539123, 40.767027], [4.527744, 4.175366, 25.041796], [4.532921, 4.146405, 33.199493], [4.531217, 4.146509, 41.386599], [4.56148, 4.116818, 0.188877], [0.415988, 0.106512, 26.757212], [0.413788, 0.094715, 34.944738], [0.409559, 0.097037, 43.130466], [2.486737, 2.986434, 26.742967], [2.477475, 2.992715, 34.928911], [2.475538, 2.995313, 43.112832], [1.249798, 1.639721, 29.106449], [1.2438, 1.640091, 37.294414], [1.234304, 1.650068, 45.469468], [4.160655, 1.247823, 28.492626], [4.154342, 1.248405, 36.674155], [4.145979, 1.245372, 44.865298], [1.641128, 4.549005, 29.105066], [1.633798, 4.547595, 37.294026], [1.637743, 4.557246, 45.470245], [4.554669, 4.15204, 28.487013], [4.544339, 4.155909, 36.673767], [4.546957, 4.153945, 44.86603], [5.41887, 5.914476, 22.6408], [5.378555, 5.700847, 30.835369], [5.374352, 5.701285, 39.023443], [5.388905, 5.704769, 47.209419], [3.314231, 2.804827, 30.852174], [3.310665, 2.803285, 39.03927], [3.293681, 2.802958, 47.217484], [0.011784, -0.042572, 24.709499], [-0.002807, 0.0, 32.889558], [-0.005769, 0.000794, 41.076097], [2.912422, 2.904432, 24.709421], [2.895193, 2.898, 32.889558], [2.893341, 2.898813, 41.075159], [2.88572, 2.939103, -0.028367], [0.000928, -0.00262, 28.797443], [-0.00393, 0.0, 36.98409], [-0.00334, 0.003141, 45.167519], [2.900641, 2.899567, 28.796056], [2.89407, 2.898, 36.98409], [2.887293, 2.900723, 45.163682], [2.932029, 5.647898, 26.743816], [2.927632, 5.638191, 34.936169], [2.924054, 5.639442, 43.122477], [5.767216, 2.718033, 26.752277], [5.759631, 2.740191, 34.937479], [5.757656, 2.741401, 43.124149], [2.88421, 0.145381, 22.640644], [2.864177, 0.159326, 30.842551], [2.860508, 0.157809, 39.032012], [2.868005, 0.167078, 47.215137], [0.032026, 3.054399, 30.840339], [0.028509, 3.055809, 39.030702], [0.01543, 3.065099, 47.21416]]}}, "run_times": ["r²SCAN relaxation of a strained layer in the DFT code, 4 runs (20 atoms): 70 to 112 s each on 16 vCPUs (AMD EPYC, Intel Xeon).", "r²SCAN bands and permittivity of a strained layer in the DFT code, 2 runs (20 atoms): 172 to 202 s each on 16 vCPUs (AMD EPYC, Intel Xeon).", "r²SCAN, HSE06, dielectric-dependent hybrid and spin–orbit levels of a strained layer in the DFT code, 2 runs (20 atoms): 138 to 157 s each on 16 vCPUs (AMD EPYC).", "r²SCAN relaxation of the superlattice (120 atoms): 425 s on 16 vCPUs (Intel Xeon)."]}